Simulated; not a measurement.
{"formula": "La2OSeF2", "space_group": "R-3m", "property": "point defect", "of": {"defect": "F on Se's site"}, "method": {"name": "r²SCAN supercell at one k-point, searched from several starting structures in PBEsol, relaxed in VASP, given its energies by single points in our DFT code, corrected for its size, and set against HSE06's band edges", "program": "VASP 6.6.1 for the supercells' structures, with our DFT code for their energies, our DFT code for the band edges and the permittivity, and pydefect 0.10.1 for the correction", "known_error": "This sort of defect wasn't checked systematically, but donors' levels deeper than 0.1 eV were 0.4 eV from measured ones on average, and anion vacancies' 0.6 eV; formation energies were 0.5 eV off for Schottky and Frenkel pairs, nearly all in halides, and a like calculation of neutral oxygen vacancies was 0.8 eV off. All those tests but the oxygen vacancies' had VASP's energies for the supercells, and not our DFT code's. The cells weren't relaxed again in our DFT code, which would usually change the energies only slightly."}, "notes": ["Charges from +1 to −1 were calculated, in a supercell of 84 atoms whose images lie 11.0 Å apart. There, at one mean-value k-point, away from Γ, VASP relaxed ten defect structures with PBEsol, and then, with r²SCAN, the best at each charge that the defect held. A relaxation stops, often at its first step in the second functional, once it is predicted to gain under 4 meV more in the first or 8 meV in the second, and that gain is counted. One that runs out of steps may have up to 50 meV left. The size correction (after Kumagai and Oba) uses a static permittivity of 15.7 to 15.9 by axis.", "The remaining notes are on the crystal's structure and ground state.", "The gap in r²SCAN is typically 20 to 30% too narrow, by our tests."], "caution": "Some of these results are doubtful; see the notes after them.", "structure": {"cell": {"a": 4.154, "c": 44.643}, "sites": [["La", "6c", 0, 0, 0.1332], ["La", "6c", 0, 0, 0.2934], ["O", "6c", 0, 0, 0.1862], ["Se", "6c", 0, 0, 0.4207], ["F", "6c", 0, 0, 0.0358], ["F", "6c", 0, 0, 0.348]], "relaxed_in": "r²SCAN", "starting_structure": "a calculated one from the Open Quantum Materials Database"}, "values": {"host_band_gap_eV": 3.76, "stable_charges": [1, 0], "further_charges_may_be_stable": true, "transition_levels": [{"charges": "+1/0", "above_valence_band_eV": null, "below_conduction_band_eV": null}], "formation_energy_with_fermi_level_at_valence_band_top_eV": {"+1": -1.64, "0": null}, "formation_energy_with_fermi_level_in_mid_gap_eV": 0.25, "growth_for_these_energies": {"favours_the_defect": "most", "chemical_potentials_from_elements_at_0_K_eV": {"F": -5.59, "Se": -3.22}, "in_equilibrium_with": ["solid La₂SeF₄ (structure by analogy)", "solid La₂O₂Se from the Materials Project", "solid LaSe from the Materials Project", "solid LaOF from the Materials Project"]}, "opposite_growth": {"chemical_potentials_from_elements_at_0_K_eV": {"F": -4.28, "Se": -0.46}, "in_equilibrium_with": ["solid La₂SeF₄ (structure by analogy)", "solid La₂O₂Se from the Materials Project", "solid LaSeF from the Materials Project", "solid La₄O₄Se₃ from the Materials Project"], "adds_to_formation_energy_eV": 1.45}, "unpaired_electrons": {"+1": 0, "0": 1}}, "ground_state": {"method": "r²SCAN", "program": "our DFT code", "energy_above_hull_meV_per_atom": 16, "magnetic_order": "none"}, "notes_on_the_results": {"notes": ["Aligned by the mean electrostatic potential, HSE06's valence-band top lies 0.31 eV below r²SCAN's, and its conduction-band bottom 0.37 eV above r²SCAN's, whose gap is 3.08 eV with the supercell's settings. Unless it is said below, a deep level stays put while those edges move, so its depth changes by that edge's shift.", "The formation energies and levels are from single points in our DFT code with r²SCAN, at the same k-point, on the structures that VASP relaxed: the perfect cell's and the defect's at charges of +1 and 0, and also as the trapped electron distorts it. The elements' energies are our DFT code's too, as the chemical potentials are. The structures, the spins, the orbitals that decide which states count and the relaxation that follows a capture are VASP's. So are r²SCAN's own gap and band edges above.", "It isn't known whether the defect can turn negative.", "At a charge of +1, it has 3 La at 2.60 Å and 3 O at 2.98 Å, where Se had 6 La at 3.15 to 3.20 Å, 4 F at 3.24 to 3.32 Å and 3 O at 3.59 Å (of which 3 La are now 3.98 Å away and 4 F are now 3.66 to 4.12 Å away), and lies 0.9 Å off the site. At a charge of 0 the defect has the localised electron. 98% of its orbital is on one La. The La's 7 bonds to F, of 2.38 to 2.68 Å, lengthen by between 0.06 and 0.15 Å, and its 2 bonds to Se, of 3.18 Å, lengthen by 0.12 Å.", "These energies put the crystal 2 meV per atom above its competing phases of other formulas, which is within the functional's error, so it is taken as level with them, which narrows the chemical potentials' range or fixes them.", "The following capture's numbers are only for information, and aren't settled, since the energy of one of its two charges isn't. At a charge of 0 the defect can capture a hole from the valence-band top, which frees 2.99 eV. The atoms then move, by 2.8 amu^½ Å in mass-weighted distance, and give 0.95 eV to phonons, so the emission peaks at 2.04 eV. Of that relaxation, 0.25 eV is the correction for the cell's size, mostly for the ions' polarisation beyond it. The motion and its forces are only those within the cell. By the forces that set off that motion, the phonons' mean energy is 42 meV, and so the Huang–Rhys factor is 23. That makes the band 0.47 eV wide at half its height in the cold, and 0.58 eV at 300 K. The two states' parabolas cross 1.1 eV up, which is the classical barrier to capture without light. Any error in HSE06's gap passes into these energies.", "Much of the conduction-band bottom lies on La, whose 4f levels r²SCAN misplaces, so the defect's levels are less sure than usual. At a charge of −1 the extra electrons spread widely from each of the search's usual starting structures that settled in PBEsol, whose conduction band lies too low. A DX centre isn't ruled out.", "At a charge of 0 the electron settles on La, whose empty 4f levels r²SCAN puts too low, so that charge's energy and levels aren't settled.", "These numbers aren't settled, and are only for information. With the Fermi level at the valence-band top, the formation energy came out at 1.36 eV at a charge of 0. A localised carrier's energy is from an orbital of the distorted cell without it, and moves with its band edge from r²SCAN to HSE06. Counted from the valence-band top, the runs put the level (+1/0) at 2.99 eV.", "F₂ and O₂ are taken as no richer than at 1000 K and 1 bar, and all else is at 0 K. With the Fermi level less than 1.64 eV above the valence-band top its energy is below zero, so it would form until it had pushed the Fermi level back.", "Only the nearest neighbours are listed, so longer bonds may be left out. HSE06 often makes so wide a gap too narrow, by a few tenths of an eV or, in the widest, by over 2 eV, so levels may lie further from one edge or both than is given, and one just inside the true gap may be missed. The edges' error also passes into the formation energies of charged states, and of those with a shallow or localised carrier.", "Since r²SCAN puts La's 4f levels too low, the charge of 0 may not be stable at all.", "The remaining notes are on the crystal's structure and ground state.", "The crystal lies 16 meV per atom above another structure of this formula, one from OQMD in space group P6_3/m."]}, "run_times": {"this_property": ["Our DFT code, r²SCAN single point, 5 runs: from 5 s (12 atoms, 49 k-points) to 1.9 min (84 atoms, 1 k-point, charged cell) on 4 vCPUs, summing to 5.3 min.", "Our DFT code, HSE06 single point with band energies (12 atoms, 25 k-points, bands at 3 k-points): 45 s on 16 vCPUs (AMD EPYC).", "Our DFT code, r²SCAN single point with band energies, 2 runs (12 atoms, 100 k-points): 11 s (bands at 4 k-points) and 22 s (bands at 17 k-points) on 4 vCPUs.", "Our DFT code, r²SCAN DFPT Γ-point phonons, permittivity and Born charges with their ground state (12 atoms, 49 k-points, further k-points of its own for the field's response): 29 s on 16 vCPUs (AMD EPYC).", "pydefect, finite-size charge corrections, 16 runs: 2 to 4 s each on 4 vCPUs, summing to 38 s.", "Its runs, timed or not, include those on the perfect crystal, and any on an element, but not those behind its hull of competing phases."]}}